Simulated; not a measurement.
{"formula": "ZrOS", "space_group": "P2_13", "property": "point defect", "of": {"defect": "O on S's site"}, "method": {"name": "DD-RSH-CAM supercell at one k-point, with the atoms held where r²SCAN left them after a search in PBEsol, and corrected for its size", "program": "VASP 6.6.1, with our DFT code for the band gap and the permittivities, and pydefect 0.10.1 for the correction", "known_error": "This sort of defect wasn't checked systematically, but donors' levels deeper than 0.1 eV were 0.4 eV from measured ones on average, and anion vacancies' 0.2 eV."}, "notes": ["VASP then ran DD-RSH-CAM on one of the defect's structures and on the perfect cell, with the atoms held. Those are the states that were stable in r²SCAN or might become so, and the hybrid hasn't tested any other charge. The valence-band top is the perfect cell's highest level, moved by r²SCAN's step from its k-point to the true top, and the gap of 3.8 eV is DD-RSH-CAM's by our DFT code. DD-RSH-CAM's share of exact exchange falls from 100% at short range to 14% at long range, which is the inverse of the crystal's electronic permittivity, and is half way between at 0.3 Å. Where a band edge is made of d levels whose shell isn't full, DD-RSH-CAM's gap can be far too wide: by 1 to 3 eV in the monoxides from MnO to NiO (Liu et al., 2020, J. Phys.: Condens. Matter 32, 015502). In our tests it is 0.7 eV too wide in TiO₂, whose shell is empty, and in LiCoO₂, whose cobalt has no moment, it is 6.5 eV where HSE06 gives 4.2.", "An electron that might trap itself beside it wasn't sought. Only the nearest neighbours are listed, so longer bonds may be left out.", "The remaining notes are on the crystal's structure and ground state.", "The gap in r²SCAN is typically 20 to 30% too narrow, by our tests."], "structure": {"cell": {"a": 5.723}, "sites": [["Zr", "4a", 0.3213, 0.3213, 0.3213], ["O", "4a", 0.905, 0.905, 0.905], ["S", "4a", 0.5821, 0.5821, 0.5821]], "relaxed_in": "r²SCAN", "starting_structure": "a measured one from the Crystallography Open Database"}, "values": {"host_band_gap_eV": 3.84, "stable_charges": [0], "transition_levels": []}, "ground_state": {"method": "r²SCAN", "program": "our DFT code", "energy_above_hull_meV_per_atom": 0, "magnetic_order": "none"}, "notes_on_the_results": {"notes": ["Charges from +2 to −2 were calculated, in a supercell of 48 atoms whose images lie 9.9 Å apart. There, at one mean-value k-point, away from Γ, VASP relaxed 19 defect structures with PBEsol, and then, with r²SCAN, the best at each charge that the defect held. A relaxation stops, often at its first step in the second functional, once it is predicted to gain under 4 meV more in the first or 8 meV in the second, and that gain is counted. One that runs out of steps may have up to 50 meV left. The size correction (after Kumagai and Oba) uses a static permittivity of 16.9.", "The defect is neutral at every Fermi level, with no level found in the gap. No positive state was found to be stable in the gap. No negative state was found to be stable in the gap.", "Counting from the valence-band top, the study from r²SCAN's energies, in HSE06's gap of 3.5 eV, has no level in the gap.", "At a charge of 0, it has 3 Zr at 2.05 to 2.55 Å and 5 O at 2.57 to 3.27 Å, where S had 4 Zr at 2.59 to 2.74 Å and 6 O at 2.97 to 3.11 Å (of which 1 Zr is now 3.13 Å away and 1 O is now 3.43 Å away), and lies 0.5 Å off the site.", "The remaining notes are on the crystal's structure and ground state.", "An estimate puts this formula's other structure higher. It rests on a stored DFT result in our DFT code's r²SCAN+rVV10, shifted by a fit to the scale of our DFT code's r²SCAN. Only the shift depends on a structure that a learned potential relaxed."]}, "run_times": {"this_property": ["Our DFT code, r²SCAN DFPT permittivity and Born charges with their ground state (12 atoms, 54 k-points, further k-points of its own for the field's response): 19 s on 4 vCPUs (AMD EPYC).", "Our DFT code, RPA@r²SCAN dielectric matrix at one q-point with its ground state (12 atoms, 4 k-points, 782 empty bands, 150 eV screening cutoff): 12 s on 16 vCPUs (AMD EPYC).", "Our DFT code, DD-RSH-CAM single point (12 atoms, 54 k-points): 26 s on 16 vCPUs (AMD EPYC).", "Our DFT code, DD-RSH-CAM's screened stand-in single point with band energies (12 atoms, 54 k-points, bands at 3 k-points): 52 s on 16 vCPUs (AMD EPYC).", "Our DFT code, r²SCAN single point (12 atoms, 54 k-points): 7 s on 4 vCPUs (AMD EPYC).", "Our DFT code, HSE06 single point with band energies (12 atoms, 54 k-points, bands at 3 k-points): 35 s on 16 vCPUs (AMD EPYC).", "Our DFT code, r²SCAN single point with band energies (12 atoms, 5×5×5 k-mesh, bands at 4 k-points): 8 s on 4 vCPUs (AMD EPYC).", "Our DFT code, r²SCAN DFPT Γ-point phonons, permittivity and Born charges with their ground state (12 atoms, 54 k-points, further k-points of its own for the field's response): 15 s on 16 vCPUs (AMD EPYC).", "pydefect, finite-size charge corrections, 22 runs: 2 to 4 s each on 4 vCPUs (Intel Xeon), summing to 51 s.", "Its runs, timed or not, include those on the perfect crystal, and the semilocal search for the defect's structures."]}}